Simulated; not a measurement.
{"formula": "CaLaCuSe2S", "space_group": "Cmcm", "property": "lattice thermal conductivity", "of": {"temperature_K": 300}, "method": {"name": "harmonic phonons by finite displacements in r²SCAN", "program": "Our DFT code for the forces and phonopy 4.13 for the interpolation, with our own scripts for the force constants and sums", "known_error": "In our tests of r²SCAN, 11 of 136 crystals with a measured structure had an imaginary mode, and in 7 crystals whose lowest mode was at 20i to 73i cm⁻¹, VASP's lay within 9 cm⁻¹ of it."}, "notes": ["Wavevectors q are in the reciprocal axes of the conventional cell. After ≡ comes the shortest equivalent one.", "The remaining notes are on the crystal's structure and ground state.", "r²SCAN puts Cu's and Ag's filled d levels too high, so such a compound's gap is typically 0.6 to 1.1 eV too narrow, and can close."], "structure": {"cell": {"a": 4.055, "b": 12.943, "c": 10.976}, "sites": [["Ca", "4c", 0, 0.2576, 0.25], ["La", "4a", 0, 0, 0], ["Cu", "4c", 0, 0.5228, 0.25], ["Se", "8f", 0, 0.3496, 0.5848], ["S", "4c", 0, 0.9208, 0.25]], "relaxed_in": "r²SCAN", "starting_structure": "a calculated one from the Open Quantum Materials Database"}, "values": {"conductivity_W_per_m_K": null}, "ground_state": {"method": "r²SCAN", "program": "our DFT code", "energy_above_hull_meV_per_atom": 74, "magnetic_order": "none"}, "notes_on_the_results": {"notes": ["No conductivity was calculated, since the Boltzmann equation needs every phonon to be real.", "There are imaginary modes at 1 of the 6 wavevectors that were calculated. The lowest calculated mode is 27i cm⁻¹ at the zone-boundary point q = (1, 0, 0) ≡ (0, 1, 0). It has 43% of its kinetic energy on Se, 31% on La and 23% on Ca. Ca moves furthest. So the crystal would distort at 0 K, unless zero-point motion prevents it. Heat can make such a structure stable, which harmonic phonons can't show."]}, "run_times": {"this_property": ["Our DFT code, r²SCAN single point (12 atoms, 96 k-points): 25 s on 4 vCPUs (AMD EPYC).", "Our DFT code, r²SCAN single point, 54 runs: from 9 s (12 atoms, 96 k-points) to 40 s (24 atoms, 48 k-points) on 16 vCPUs (AMD EPYC), summing to 24 min.", "Our DFT code, r²SCAN DFPT permittivity and Born charges with their ground state (12 atoms, 81 k-points, further k-points of its own for the field's response): 41 s on 16 vCPUs (AMD EPYC).", "phonopy, phonon spectrum and thermal properties from given force constants (12 atoms): 3 s on 4 vCPUs (AMD EPYC).", "phonopy, phonon density of states from given force constants (12 atoms): 2 s on 4 vCPUs (AMD EPYC).", "Together these used 6.7 vCPU-hours."]}}